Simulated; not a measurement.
{"title": "Ge₂H₆(g) + H* → GeH₃* + GeH₄(g), at a surface Si atom on H-covered Si(001)-2×1, with one Ge atom just under the site", "sort": "exchange with a surface group", "process": "epitaxy on Si from the vapour, or its doping, pretreatment or contamination", "equation": "Ge₂H₆(g) + H* → GeH₃* + GeH₄(g)", "surface": "H-covered Si(001)-2×1, with one Ge atom just under the site: rows of dimers, eight to a cell. Each dangling bond bears H. The site is a surface Si atom. In the equation, * marks a group on the surface.", "molecules": ["digermane"], "series": [{"series": "exchange with a surface group, as a guest atom changes (reaction: Ge₂H₆(g) + H* → GeH₃* + GeH₄(g); crystal: Si; face: (001)-2×1; cover of the other sites: H; at a surface Si atom)", "what_changes": "a guest atom", "here": "with one Ge atom just under the site"}, {"series": "exchange with a surface group, as the reaction changes (crystal: Si; face: (001)-2×1; cover of the other sites: H; a guest atom: with one Ge atom just under the site; at a surface Si atom)", "what_changes": "the reaction", "here": "Ge₂H₆(g) + H* → GeH₃* + GeH₄(g)"}], "method": {"slab": "The slab has 7 atomic layers, and was built at the bulk's r²SCAN+rVV10 lattice constants. Its lowest two layers are held, as is the underside's ending of H. The top's reconstruction and cover were chosen, and weren't tested against others. For this record DFT relaxed all but the 64 held atoms of the slab's 160 (GeSi₁₁₁H₄₈), in a periodic cell of 15.37 by 15.37 Å at 90° (2.36 nm²) that is 27.5 Å high.", "dft": "Plane-wave PAW DFT in our DFT code, with a cutoff of 510 eV (around which the plane waves fade out), the single k-point (0.25, 0.25), Gaussian smearing of 0.02 eV and a dipole correction. Each gas is one molecule in a box, at the same cutoff. Structures were converged on r²SCAN+rVV10's own forces, to 0.03 eV/Å unless a doubt says otherwise, by our optimiser, in which a learned potential only chooses the next point. Each energy is then a single point with a search for lower electronic states, magnetic ones included. The values in HSE06-D3(BJ), rev-vdW-DF2, RPBE and ωB97M-V are such single points on r²SCAN+rVV10's structures, and not those methods' own minima or saddles. RPBE has no dispersion term, so can put a state that dispersion binds, as it does a large adsorbed molecule, far too high.", "search": "Paths were searched with the potential PET-MAD (PET-MAD-S 1.6, learned from r²SCAN without spin), with D3(BJ) added. From 2 choices of reacting atoms it relaxed 144 poses with the bonds half made, tried to climb from 18 of them to saddles, and drove the bonds from 10 other starts, and found 9 paths, repeats included. The choices were of these sorts: the two bonds swap partners; the molecule's Ge atom gives one of its own H atoms to the leaving group, and takes the surface's. 5 of the lowest paths were then tried in DFT. The record gives one that runs downhill from the gas if there is one, and otherwise the lowest, preferring those without side reactions. Each saddle has a negative curvature in DFT, and was followed down on both sides. A lower path, or another reaction altogether, may exist. Any barrier between the gas and the path's start wasn't searched for in DFT.", "clusters": "A value “on a cluster” is the slab's in ωB97M-V, plus the named method's less ωB97M-V's on H16Ge3Si3, which is cut from each structure around the reacting atoms, with H on its 8 cut bonds. A gas is its own cluster. Those runs are our DFT code's, all-electron and scalar-relativistic, with the functionals in x2c-TZVPPall with added diffuse functions, and with no counterpoise correction. CCSD(T) is on restricted Hartree–Fock orbitals, with a frozen core and frozen natural orbitals, in x2c-TZVPPall, and MP2 adds the step to x2c-QZVPPall with diffuse functions, without extrapolating. Whatever the cluster leaves out, such as most of a molecule's binding by dispersion, stays the hybrid's. As a test of the cut, the change from r²SCAN+rVV10 to ωB97M-V in the reaction energy differs by 0.04 eV between cluster and slab, or 25% of that value.", "zero_point_terms": "They are harmonic, from the vibrations of 14 atoms at and around the reacting bonds, with all the others held. Each is for r²SCAN+rVV10's own states, and needn't suit a method whose value is between others.", "warnings": "The optimiser's points go through the program's interface for dynamics, which can warn of a trajectory's energy whenever the search jumps to an unrelated structure. A real change of electronic state at a given structure shows against its single point, and is then listed as a doubt."}, "known_errors": ["This sort of step hasn't been checked against measurements. Where 17 of our saddles' energies from the gas were set against experiments, mostly for small molecules on silicon and metals, r²SCAN+rVV10 was off by 0.38 eV on average (70% of their mean size), and too low in 16. On the same structures the error was 0.30 eV (55%) in rev-vdW-DF2, 0.28 eV (51%) in RPBE.", "In 94 random steps of this kind, a second search with two to four times the tries found a path more than 0.1 eV lower, or one with no barrier, in 6, where barriers averaged 1.0 eV. Six slower ones hadn't ended, and neither search can find a mechanism that wasn't among its routes.", "On our structures, mostly of non-metals, VASP's single points repeated 133 of r²SCAN+rVV10's barriers to 0.008 eV on average (1% of their mean size), and 159 reaction energies to 0.012 eV (1%). A finer k-mesh moved such values by under 0.01 eV on average (under 1%), and by 0.17 eV at most.", "Energies are electronic ones, extrapolated to no smearing, with no zero-point, thermal or entropy terms and no spin–orbit coupling. They hold for this slab and coverage, and the slab's size wasn't varied for this case."], "doubts": ["Some of these results are doubtful; see the notes after them."], "reacting_bonds": {"site_and_mechanism": "the molecule's Ge atom gives one of its own H atoms to the leaving group, and takes the surface's", "bonds_to_form": ["Ge161–Si11", "Ge161–H159", "H166–Ge162"], "bonds_to_break": ["Ge161–Ge162", "Ge161–H166", "Si11–H159"]}, "outcome": "Two saddles were found on the path.", "values": [{"quantity": "barrier, for a part of the step", "definition": "The energy of saddle 1 less that of the adsorbed complex. It's the path's largest rise from a minimum to a later saddle. The path itself starts 0.08 eV above the latter, and no barrier between those two was calculated.", "eV": {"r²SCAN+rVV10": 1.61, "CCSD(T) on a cluster": 1.79, "HSE06-D3(BJ)": 1.68, "rev-vdW-DF2": 1.44, "RPBE": 1.31, "ωB97M-V": 1.79}, "agreement": "The slab's 4 methods with dispersion span 0.35 eV, or 22% of r²SCAN+rVV10's value.", "zero_point_term_to_add_eV": {"r²SCAN+rVV10": -0.1}}, {"quantity": "saddle's energy from the gas, for a part of the step", "definition": "The energy of saddle 1 less that of the reactants apart. It's negative where the saddle lies below the gas's level.", "eV": {"r²SCAN+rVV10": 1.27, "CCSD(T) on a cluster": 1.31, "HSE06-D3(BJ)": 1.13, "rev-vdW-DF2": 1.1, "RPBE": 1.69, "ωB97M-V": 1.29}, "agreement": "The slab's 4 methods with dispersion agree on the sign, and span 0.19 eV, or 15% of r²SCAN+rVV10's value. RPBE, without dispersion, has the same sign as r²SCAN+rVV10.", "zero_point_term_to_add_eV": {"r²SCAN+rVV10": -0.07}}, {"quantity": "reverse barrier, for a part of the step", "definition": "The energy of saddle 1 less that of the path's end. It's the largest such rise on the way back from the path's end.", "eV": {"r²SCAN+rVV10": 1.54, "CCSD(T) on a cluster": 1.66, "HSE06-D3(BJ)": 1.62, "rev-vdW-DF2": 1.4, "RPBE": 1.57, "ωB97M-V": 1.63}, "agreement": "The slab's 4 methods with dispersion span 0.23 eV, or 15% of r²SCAN+rVV10's value.", "zero_point_term_to_add_eV": {"r²SCAN+rVV10": -0.07}}, {"quantity": "largest rise", "definition": "Each method's own largest rise from one state to a later one, between the reactants and the products, among the states that it calculated. In r²SCAN+rVV10 it's from the adsorbed complex to saddle 1.", "eV": {"r²SCAN+rVV10": 1.61, "CCSD(T) on a cluster": 1.79, "HSE06-D3(BJ)": 1.68, "rev-vdW-DF2": 1.44, "RPBE": 1.69, "ωB97M-V": 1.79}, "agreement": "The slab's 4 methods with dispersion span 0.35 eV, or 22% of r²SCAN+rVV10's value.", "zero_point_term_to_add_eV": {"r²SCAN+rVV10": -0.1}}, {"quantity": "adsorption energy", "definition": "The energy of the adsorbed complex less that of the reactants apart. It's negative where the gas binds, before it reacts. Only places near the reacting sites were searched.", "eV": {"r²SCAN+rVV10": -0.35, "CCSD(T) on a cluster": -0.47, "HSE06-D3(BJ)": -0.54, "rev-vdW-DF2": -0.35, "RPBE": 0.38, "ωB97M-V": -0.49}, "agreement": "The slab's 4 methods with dispersion agree on the sign, and span 0.19 eV, or 54% of r²SCAN+rVV10's value. RPBE, without dispersion, has the opposite sign to r²SCAN+rVV10.", "zero_point_term_to_add_eV": {"r²SCAN+rVV10": 0.03}}, {"quantity": "reaction energy", "definition": "The energy of the products apart less that of the reactants apart. It's negative where the step releases energy. The surface after was relaxed from this path's end, and may not be in its lowest form.", "eV": {"r²SCAN+rVV10": -0.14, "CCSD(T) on a cluster": -0.18, "HSE06-D3(BJ)": -0.26, "rev-vdW-DF2": -0.16, "RPBE": 0.03, "ωB97M-V": -0.16}, "agreement": "The slab's 4 methods with dispersion agree on the sign, and span 0.12 eV, or 86% of r²SCAN+rVV10's value.", "zero_point_term_to_add_eV": {"r²SCAN+rVV10": -0.02}}, {"quantity": "reaction energy before anything leaves", "definition": "The energy of the path's end less that of the reactants apart.", "eV": {"r²SCAN+rVV10": -0.28, "CCSD(T) on a cluster": -0.35, "HSE06-D3(BJ)": -0.48, "rev-vdW-DF2": -0.31, "RPBE": 0.12, "ωB97M-V": -0.33}, "agreement": "The slab's 4 methods with dispersion agree on the sign, and span 0.20 eV, or 71% of r²SCAN+rVV10's value. RPBE, without dispersion, has the opposite sign to r²SCAN+rVV10.", "zero_point_term_to_add_eV": {"r²SCAN+rVV10": 0.0}}, {"quantity": "desorption energy of what leaves", "definition": "The energy of the products apart less that of the path's end. It includes the surface's relaxation afterwards, and no barrier to it was searched for.", "eV": {"r²SCAN+rVV10": 0.13, "CCSD(T) on a cluster": 0.17, "HSE06-D3(BJ)": 0.22, "rev-vdW-DF2": 0.14, "RPBE": -0.09, "ωB97M-V": 0.18}, "agreement": "The slab's 4 methods with dispersion agree on the sign, and span 0.09 eV, or 69% of r²SCAN+rVV10's value. RPBE, without dispersion, has the opposite sign to r²SCAN+rVV10.", "zero_point_term_to_add_eV": {"r²SCAN+rVV10": -0.02}}], "notes": ["Where two minima follow each other on the path, the saddle between them wasn't located. They can differ in conformation or in bonding.", "No rate is given, since the barrier or the vibrations that were calculated don't support one."], "states": {"about": "All of these are r²SCAN+rVV10's, unless a key names another method. An atom's number is its place in the cell, and a bonded neighbour is any atom within about 1.3 times the sum of the covalent radii, which at a saddle can be a mere contact. Energies count from the surface before the step, with any arriving gas far away. An imaginary wavenumber is from DFT's curvature along a direction that the optimiser's model gave, so its size is a lower limit. Stiff vibrations are the harmonic ones above 1300 cm⁻¹, of the atoms around the reacting bonds alone. Bader's charges are left out where their basins were doubtful, and on a slab with covalent bonds between like atoms, where their signs can mislead. Löwdin's are on another scale, and are too positive by the electrons that their orbitals miss, as their mean shows. A slab's gap and edges are those of the whole thin slab at its k-points, surface states and underside included, so they aren't the material's own. Those points omit Γ, so they can overstate even the slab's gap, and serve only to compare states. Where a molecule has no bound empty level, its LUMO is a state of its box. The dipole is the whole cell's, and is positive where its positive end is on top.", "in_order": [{"state": "the surface before the step", "is": "a minimum", "lengths_Å": {"Si11–H159": 1.49}, "stiff_vibrations_per_cm": [2155, 2162], "bonded_neighbours_Å": {"Si11": "H159 1.49, Si27 2.35, Si12 2.41, Ge23 2.39", "H159": "Si11 1.49"}, "loewdin_charges_e": {"Si11": 0.18, "H159": -0.04, "mean of all atoms": 0.04}, "gap_eV": {"r²SCAN+rVV10": 1.98, "HSE06-D3(BJ)": 2.44}, "band_edges_from_the_vacuum_eV": {"r²SCAN+rVV10": {"highest_filled": -5.37, "lowest_empty": -3.39}, "HSE06-D3(BJ)": {"highest_filled": -5.62, "lowest_empty": -3.18}}, "dipole_e_Å": 0.21}, {"state": "the arriving gas", "is": "a molecule of Ge₂H₆", "lengths_Å": {"H166–Ge162": 3.26, "Ge161–Ge162": 2.4, "Ge161–H166": 1.52}, "stiff_vibrations_per_cm": [2136, 2141, 2145, 2146, 2155, 2156], "bonded_neighbours_Å": {"Ge161": "H168 1.52, H167 1.52, H166 1.52, Ge162 2.40", "Ge162": "H164 1.52, H165 1.52, H163 1.52, Ge161 2.40", "H166": "Ge161 1.52"}, "loewdin_charges_e": {"Ge161": 0.28, "Ge162": 0.28, "H166": -0.04, "mean of all atoms": 0.04}, "homo_lumo_gap_eV": {"r²SCAN+rVV10": 6.99, "HSE06-D3(BJ)": 7.16}}, {"state": "the adsorbed complex", "is": "a minimum off the path, the lowest that was found with the gas whole, which may lie at another site", "energy_eV": -0.35, "lengths_Å": {"H166–Ge162": 3.27, "Ge161–Ge162": 2.41, "Ge161–H166": 1.53, "Ge162–H154": 2.87, "Ge161–H154": 2.88}, "stiff_vibrations_per_cm": [2106, 2116, 2127, 2133, 2135, 2140, 2156, 2169], "bonded_neighbours_Å": {"H154": "Si10 1.49", "Ge161": "H168 1.53, H167 1.53, H166 1.53, Ge162 2.41", "Ge162": "H164 1.53, H163 1.53, H165 1.53, Ge161 2.41", "H166": "Ge161 1.53"}, "loewdin_charges_e": {"H154": -0.07, "Ge161": 0.25, "Ge162": 0.25, "H166": -0.07, "mean of all atoms": 0.04}, "gap_eV": {"r²SCAN+rVV10": 1.98, "HSE06-D3(BJ)": 2.43}, "dipole_e_Å": 0.21}, {"state": "the path's start", "is": "a minimum", "energy_eV": -0.26, "lengths_Å": {"Ge161–Si11": 4.62, "Ge161–H159": 3.58, "H166–Ge162": 3.31, "Ge161–Ge162": 2.4, "Ge161–H166": 1.53, "Si11–H159": 1.49}}, {"state": "saddle 1", "is": "a saddle", "energy_eV": 1.27, "lengths_Å": {"Ge161–Si11": 4.35, "Ge161–H159": 3.34, "H166–Ge162": 2.21, "Ge161–Ge162": 2.65, "Ge161–H166": 1.57, "Si11–H159": 1.49}, "angles_deg": {"Ge162–Ge161–Si11": 135, "H166–Ge161–Si11": 95, "H159–Si11–Ge161": 40, "Ge162–Ge161–H159": 140, "H166–Ge161–H159": 111, "Si11–H159–Ge161": 124, "Ge161–Ge162–H166": 36, "Ge161–H166–Ge162": 88}, "imaginary_wavenumber_per_cm": 201, "stiff_vibrations_per_cm": [1974, 1992, 2000, 2116, 2140, 2141, 2155, 2162], "bonded_neighbours_Å": {"Si11": "H159 1.49, Si27 2.35, Si12 2.40, Ge23 2.39", "H159": "Si11 1.49", "Ge161": "H168 1.56, H167 1.56, H166 1.57, Ge162 2.65", "Ge162": "H164 1.53, H165 1.53, H163 1.53, Ge161 2.65", "H166": "Ge161 1.57"}, "loewdin_charges_e": {"Si11": 0.18, "H159": -0.05, "Ge161": 0.03, "Ge162": 0.46, "H166": -0.03, "mean of all atoms": 0.04}, "gap_eV": {"r²SCAN+rVV10": 1.98, "HSE06-D3(BJ)": 2.43}, "dipole_e_Å": 0.25}, {"state": "intermediate 1", "is": "a minimum", "energy_eV": 1.15, "lengths_Å": {"Ge161–Si11": 4.02, "Ge161–H159": 3.15, "H166–Ge162": 1.63, "Ge161–Ge162": 3.03, "Ge161–H166": 1.76, "Si11–H159": 1.49}}, {"state": "intermediate 2", "is": "a minimum", "energy_eV": 0.96, "lengths_Å": {"Ge161–Si11": 2.98, "Ge161–H159": 2.35, "H166–Ge162": 1.52, "Ge161–Ge162": 4.61, "Ge161–H166": 4.35, "Si11–H159": 1.52}, "other_bonds_since_the_reactants": "Si10–Ge161 formed"}, {"state": "saddle 2", "is": "a saddle", "energy_eV": 1.15, "lengths_Å": {"Ge161–Si11": 2.41, "Ge161–H159": 1.72, "H166–Ge162": 1.52, "Ge161–Ge162": 4.07, "Ge161–H166": 3.36, "Si11–H159": 1.8}, "angles_deg": {"Ge162–Ge161–Si11": 132, "H166–Ge161–Si11": 139, "H159–Si11–Ge161": 45, "Ge162–Ge161–H159": 137, "H166–Ge161–H159": 158, "Si11–H159–Ge161": 87, "Ge161–Ge162–H166": 52, "Ge161–H166–Ge162": 107}, "imaginary_wavenumber_per_cm": 255, "stiff_vibrations_per_cm": [1501, 2033, 2065, 2153, 2155, 2163, 2167, 2170], "bonded_neighbours_Å": {"Si11": "H159 1.80, Si27 2.35, Si12 2.44, Ge23 2.40, Ge161 2.41", "H159": "Ge161 1.72, Si11 1.80", "Ge161": "H167 1.54, H168 1.54, H159 1.72, Si11 2.41", "Ge162": "H163 1.52, H164 1.52, H165 1.52, H166 1.52", "H166": "Ge162 1.52"}, "loewdin_charges_e": {"Si11": 0.21, "H159": 0.02, "Ge161": 0.03, "Ge162": 0.36, "H166": -0.06, "mean of all atoms": 0.04}, "gap_eV": {"r²SCAN+rVV10": 1.88, "HSE06-D3(BJ)": 2.31}, "dipole_e_Å": 0.15}, {"state": "the path's end", "is": "a minimum", "energy_eV": -0.28, "lengths_Å": {"Ge161–Si11": 2.37, "Ge161–H159": 1.53, "H166–Ge162": 1.52, "Ge161–Ge162": 4.3, "Ge161–H166": 3.72, "Si11–H159": 3.24}, "stiff_vibrations_per_cm": [2112, 2126, 2132, 2153, 2155, 2166, 2168, 2171], "bonded_neighbours_Å": {"Si11": "Si27 2.35, Si12 2.40, Ge161 2.37, Ge23 2.40", "H159": "Ge161 1.53", "Ge161": "H159 1.53, H167 1.53, H168 1.53, Si11 2.37", "Ge162": "H166 1.52, H163 1.52, H164 1.52, H165 1.52", "H166": "Ge162 1.52"}, "loewdin_charges_e": {"Si11": 0.07, "H159": -0.03, "Ge161": 0.24, "Ge162": 0.36, "H166": -0.05, "mean of all atoms": 0.04}, "gap_eV": {"r²SCAN+rVV10": 1.98, "HSE06-D3(BJ)": 2.43}, "dipole_e_Å": 0.19}, {"state": "the surface after the step", "is": "a minimum", "lengths_Å": {"Ge161–Si11": 2.37, "Ge161–H159": 1.53, "Si11–H159": 3.24}, "stiff_vibrations_per_cm": [2117, 2131, 2132, 2153], "bonded_neighbours_Å": {"Si11": "Si27 2.35, Si12 2.40, Ge161 2.37, Ge23 2.40", "H159": "Ge161 1.53", "Ge161": "H168 1.53, H159 1.53, H167 1.53, Si11 2.37"}, "loewdin_charges_e": {"Si11": 0.07, "H159": -0.03, "Ge161": 0.25, "mean of all atoms": 0.04}, "gap_eV": {"r²SCAN+rVV10": 1.98, "HSE06-D3(BJ)": 2.43}, "band_edges_from_the_vacuum_eV": {"r²SCAN+rVV10": {"highest_filled": -5.37, "lowest_empty": -3.39}, "HSE06-D3(BJ)": {"highest_filled": -5.63, "lowest_empty": -3.19}}, "dipole_e_Å": 0.2}, {"state": "the leaving gas", "is": "a molecule of GeH₄", "lengths_Å": {"H166–Ge162": 1.52}, "stiff_vibrations_per_cm": [2165, 2175, 2176, 2176], "bonded_neighbours_Å": {"Ge162": "H164 1.52, H163 1.52, H165 1.52, H166 1.52", "H166": "Ge162 1.52"}, "loewdin_charges_e": {"Ge162": 0.39, "H166": -0.04, "mean of all atoms": 0.05}, "homo_lumo_gap_eV": {"r²SCAN+rVV10": 8.5, "HSE06-D3(BJ)": 8.66}}]}, "structures": {"about": "Positions in Å of the reacting groups and the atoms that hold them, with the vacuum along +z. The slab is periodic in its plane, so two bonded atoms may be printed a cell apart. The minima and saddles are r²SCAN+rVV10's.", "the path's start": "Si11 8.42 7.72 15.02; Si12 10.83 7.69 14.99; Ge23 7.78 5.77 13.81; Si27 7.80 9.62 13.77; H159 7.90 7.74 16.42; Ge161 5.79 5.26 17.91; Ge162 5.73 2.98 18.68; H163 6.95 2.20 18.19; H164 5.73 2.99 20.20; H165 4.47 2.26 18.20; H166 5.78 5.37 16.38; H167 4.57 6.01 18.44; H168 7.05 5.94 18.43", "saddle 1": "Si11 8.43 7.73 15.02; Si12 10.84 7.69 14.99; Ge23 7.78 5.76 13.82; Si27 7.80 9.62 13.77; H159 7.92 7.75 16.42; Ge161 5.78 5.49 17.65; Ge162 5.75 3.04 18.67; H163 6.99 2.29 18.20; H164 5.75 3.16 20.19; H165 4.50 2.31 18.20; H166 5.77 4.19 16.78; H167 4.58 5.17 18.59; H168 6.98 5.16 18.59", "saddle 2": "Si11 8.36 7.73 15.00; Si12 10.80 7.68 14.99; Ge23 7.79 5.75 13.77; Si27 7.79 9.63 13.76; H159 8.53 8.32 16.70; Ge161 6.90 7.81 16.92; Ge162 4.93 4.89 18.95; H163 5.91 4.20 18.01; H164 5.66 5.34 20.20; H165 3.82 3.93 19.32; H166 4.33 6.10 18.24; H167 6.63 9.25 17.39; H168 7.39 7.04 18.16", "the path's end": "Si11 8.42 7.73 15.02; Si12 10.82 7.69 14.99; Ge23 7.78 5.77 13.80; Si27 7.81 9.62 13.76; H159 8.31 8.86 18.05; Ge161 7.57 7.80 17.23; Ge162 5.00 4.79 18.91; H163 5.95 4.01 18.02; H164 5.75 5.27 20.14; H165 3.85 3.89 19.33; H166 4.46 5.98 18.14; H167 6.09 8.16 17.21; H168 7.74 6.45 17.92"}, "notes_on_the_results": {"doubts": ["Ge161–Ge162 and Ge161–H166 parted between intermediate 1 and intermediate 2, where no saddle was located, so the saddles given are those of other parts of the step."]}, "run_times": ["relaxations with the learned potential PET-MAD and D3(BJ) (160 atoms): 23 s on 8 vCPUs (AMD EPYC).", "search for the step's paths with the learned potential PET-MAD and D3(BJ) (168 atoms): 9,360 s on 16 vCPUs (AMD EPYC).", "r²SCAN+rVV10 relaxation in our DFT code, with the learned potential PET-MAD choosing the steps, 5 runs (160 to 168 atoms): 61 to 132 s each on 16 vCPUs (AMD EPYC).", "r²SCAN+rVV10 single point in our DFT code, with a search for lower electronic states, 11 runs (160 to 168 atoms): 109 to 165 s each on 16 vCPUs (AMD EPYC).", "r²SCAN+rVV10 relaxation of a molecule in our DFT code, with the learned potential PET-MAD choosing the steps, 2 runs (5 to 8 atoms): 21 s each on 8 vCPUs (AMD EPYC, Intel Xeon).", "r²SCAN+rVV10 single point of a molecule in our DFT code, with a search for lower electronic states, 2 runs (5 to 8 atoms): 20 to 26 s each on 8 vCPUs (AMD EPYC).", "r²SCAN+rVV10 search for saddles and their ends in our DFT code, with the learned potential PET-MAD choosing the steps (168 atoms): 2,664 s on 16 vCPUs (AMD EPYC).", "rev-vdW-DF2 single point of a molecule in our DFT code, with a search for lower electronic states, 2 runs (5 to 8 atoms): 14 to 16 s each on 8 vCPUs (AMD EPYC).", "RPBE single point of a molecule in our DFT code, with a search for lower electronic states, 2 runs (5 to 8 atoms): 6 to 14 s each on 8 vCPUs (AMD EPYC).", "HSE06-D3(BJ) single point of a molecule in our DFT code, with a search for lower electronic states, 2 runs (5 to 8 atoms): 18 to 21 s each on 8 vCPUs (AMD EPYC, Intel Xeon).", "ωB97M-V single point of a molecule in our DFT code, with a search for lower electronic states, 2 runs (5 to 8 atoms): 39 to 47 s each on 8 vCPUs (AMD EPYC).", "rev-vdW-DF2 single point in our DFT code, with a search for lower electronic states (160 atoms): 84 s on 16 vCPUs (AMD EPYC).", "RPBE single point in our DFT code, with a search for lower electronic states (160 atoms): 55 s on 16 vCPUs (AMD EPYC).", "HSE06-D3(BJ) single point in our DFT code, with a search for lower electronic states (160 atoms): 19 s on one H200.", "ωB97M-V single point in our DFT code, with a search for lower electronic states (160 atoms): 69 s on one H200.", "rev-vdW-DF2 single points on 5 structures in our DFT code, with a search for lower electronic states (168 atoms): 518 s on 16 vCPUs (AMD EPYC).", "RPBE single points on 5 structures in our DFT code, with a search for lower electronic states (168 atoms): 391 s on 16 vCPUs (AMD EPYC).", "HSE06-D3(BJ) single points on 5 structures in our DFT code, with a search for lower electronic states (168 atoms): 107 s on one H200.", "ωB97M-V single points on 5 structures in our DFT code, with a search for lower electronic states (168 atoms): 375 s on one H100.", "r²SCAN+rVV10 force constants by finite differences in our DFT code, 6 runs (160 to 168 atoms): 489 to 1,567 s each on 16 vCPUs (AMD EPYC).", "r²SCAN+rVV10 force constants by finite differences in our DFT code, 2 runs (5 to 8 atoms): 93 to 106 s each on 8 vCPUs (AMD EPYC, Intel Xeon).", "single points of a molecule or a capped cluster in HSE06-D3(BJ), ωB97M-V, r²SCAN+rVV10, in a triple-zeta basis, in our DFT code, 8 runs (5 to 22 atoms): 3 to 18 s each on 8 vCPUs (AMD EPYC, Intel Xeon).", "CCSD(T) of a molecule or a capped cluster in a triple-zeta basis, with MP2 in a quadruple-zeta one, in our DFT code, 3 runs (5 to 14 atoms): 4 to 48 s each on 8 vCPUs (AMD EPYC, Intel Xeon).", "CCSD(T) of a molecule or a capped cluster in a triple-zeta basis, with MP2 in a quadruple-zeta one, in our DFT code, 5 runs (17 to 22 atoms): 70 to 173 s each on 16 vCPUs (AMD EPYC)."]}